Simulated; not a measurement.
{"formula": "MgSe", "space_group": "F-43m", "property": "spin–orbit splittings at the band edges", "method": {"name": "r²SCAN with spin–orbit coupling", "program": "dft", "known_error": "In our tests on 11 semiconductors with no atom heavier than tellurium, r²SCAN's split-off energies were typically 5% under the measured ones (in Carrier and Wei, arXiv:cond-mat/0403409), while its gaps are usually too narrow, and its spin splittings have had only one test against measurement (Sakano et al., arXiv:1205.3005)."}, "notes": ["The bands, and so the gap, were made self-consistent with spin–orbit coupling, with no atom moved.", "The remaining notes are on the crystal's structure and ground state.", "The gap in r²SCAN+rVV10 is typically 20 to 30% too narrow, by our tests."], "structure": {"cell": {"a": 5.929}, "sites": [["Mg", "4a", 0, 0, 0], ["Se", "4c", 0.25, 0.25, 0.25]], "relaxed_in": "r²SCAN+rVV10", "starting_structure": "a calculated one from the Open Quantum Materials Database"}, "values": {"r²SCAN_gap_without_the_coupling_eV": 3.38, "r²SCAN_gap_with_the_coupling_eV": 3.25, "valence_top_at": "Γ", "conduction_bottom_at": "Γ", "valence_split_off_energy_eV": 0.38, "valence_spin_splitting_meV": 0, "conduction_spin_splitting_meV": 0, "conduction_spin_splitting_coefficient_α_eV_Å": "under 0.05"}, "measured": ["Measured: band gap 4.05 eV (zinc blende, 300 K)."], "ground_state": {"method": "r²SCAN+rVV10", "program": "dft", "energy_above_hull_meV_per_atom": 24, "magnetic_order": "none"}, "notes_on_the_results": {"notes": ["Without the coupling, the valence edge at Γ is a threefold level. With it, the edge there is fourfold, counting spins, and a twofold level lies 380 meV lower, which is the split-off energy.", "Without the coupling, the conduction edge isn't a threefold level that lies clear of the other bands, so it gets no split-off energy.", "Spins at the valence edge: the band's two branches lie within 1 meV of each other. At Γ the level is fourfold, or nearly, so no one Rashba coefficient describes it.", "Spins at the conduction edge: the band's two branches lie within 1 meV of each other. Near Γ they have no splitting that is linear in k, or one with a coefficient under 0.05 eV Å.", "The remaining notes are on the crystal's structure and ground state.", "The crystal lies 24 meV per atom above another structure of this formula, a measured one (COD 9008673) in space group Fm-3m."]}, "run_times": {"this_property": ["r²SCAN single point, 2 runs (2 atoms): 1 s (9×9×9 k-mesh) and 2 s (6×6×6 k-mesh) on 4 vCPUs.", "r²SCAN single point with band energies, 2 runs (2 atoms, 6×6×6 k-mesh): 2 s (bands at 2 k-points) and 5 s (bands at 45 k-points) on 4 vCPUs (Intel Xeon).", "r²SCAN+SOC single point with band energies (2 atoms, 6×6×6 k-mesh, with a search for the band edges): 20 s on 4 vCPUs (AMD EPYC).", "Together these used 2.0 vCPU-minutes."]}}